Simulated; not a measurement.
{"formula": "Ti4O7", "space_group": "P1", "property": "the gap and the moments in a hybrid functional", "method": {"name": "a hybrid functional, starting from the crystal as relaxed in r²SCAN+U (U = 1.4 eV on Ti)", "program": "dft", "settings": {"hybrid": "r2SCAN0"}, "run_in": "r²SCAN0", "as_run": ["The DFT code calculated the crystal as relaxed in r²SCAN+U, with no atom moved and in its magnetic order, in r²SCAN0, which has 25% exact exchange at every range, with the rest of exchange and correlation from r²SCAN."], "in_general": "Bands and any moments are made self-consistent in the hybrid from the ground state's magnetic order, with atoms held and without spin–orbit coupling. The less a crystal screens, the more exact exchange it needs. In our tests against 125 nonmagnetic solids' measured gaps, HSE06 was mostly nearer where PBE0 gave under 5 eV, which averaged 0.5 too wide. PBE0 was nearer above. Beyond 6.5 eV both fell short. The DFT code gives the levels and the moments, and our own scripts find the band edges among them."}, "notes": ["The DFT code calculated the crystal as relaxed in r²SCAN+U, with no atom moved and in its magnetic order, in r²SCAN0, which has 25% exact exchange at every range, with the rest of exchange and correlation from r²SCAN."], "values": {"band_gap_by_r²SCAN0_in_eV": 2.31}, "structure": {"cell": {"a": 5.651, "b": 6.948, "c": 7.138, "alpha": 63.92, "beta": 71.25, "gamma": 75.47}, "sites": [["Ti", "1a", 0, 0, 0], ["Ti", "1a", 0.0019, 0.9982, 0.5052], ["Ti", "1a", 0.4323, 0.7323, 0.3201], ["Ti", "1a", 0.4498, 0.7482, 0.8139], ["Ti", "1a", 0.5157, 0.2787, 0.6556], ["Ti", "1a", 0.5365, 0.2651, 0.1543], ["Ti", "1a", 0.8978, 0.4734, 0.6713], ["Ti", "1a", 0.9143, 0.467, 0.1715], ["O", "1a", 0.0903, 0.701, 0.4903], ["O", "1a", 0.1259, 0.8873, 0.7602], ["O", "1a", 0.176, 0.2583, 0.7915], ["O", "1a", 0.2561, 0.4642, 0.0498], ["O", "1a", 0.3323, 0.8284, 0.0657], ["O", "1a", 0.3738, 0.0242, 0.3201], ["O", "1a", 0.5115, 0.4273, 0.3369], ["O", "1a", 0.5412, 0.5962, 0.6147], ["O", "1a", 0.6303, 0.9782, 0.6531], ["O", "1a", 0.6876, 0.2038, 0.8976], ["O", "1a", 0.7431, 0.5399, 0.9384], ["O", "1a", 0.802, 0.7434, 0.1792], ["O", "1a", 0.8828, 0.1532, 0.2176], ["O", "1a", 0.9146, 0.3208, 0.4752]], "relaxed_in": "r²SCAN+U (U = 1.4 eV on Ti)", "starting_structure": "a measured one from the Crystallography Open Database"}, "notes_on_the_results": {"notes": ["Band gap (r²SCAN0): 2.31 eV, indirect. The least direct gap is 2.32 eV. That is in the zone of the magnetic cell, which is twice as large as the crystal's primitive cell and folds its bands. r²SCAN+U's own gap is 0.64 eV, and its least direct gap is 0.66 eV.", "Moments in r²SCAN0: Ti7 0.59 (0.51 before), Ti5 0.62 (0.56 before), Ti1 0.67 (0.61 before), Ti2 0.65 (0.60 before) μB, with a net moment of 0.00 μB per formula unit."]}, "run_times": {"this_calculation": ["r²SCAN0 single point (44 atoms, 18 k-points, spin-polarised): 27 min on 16 vCPUs (Intel Xeon).", "r²SCAN0 single point with band energies (44 atoms, 18 k-points, bands at 8 k-points, spin-polarised): 51 min on 32 vCPUs (Intel Xeon).", "Together these used 35 vCPU-hours."]}}